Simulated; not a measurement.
{"material": "ZrO2 with Gd on 12.5% of the cation sites and compensating vacancies on 3.12% of the O sites, as a (001) film at +2% biaxial strain", "series": ["ZrO2 with 2n Gd on cation sites and n anion vacancies, in a cell of 32 formula units, as a (001) film at +2% strain: the number n changes", "Fluorite oxides with 4 Gd on cation sites and 2 anion vacancies, in a cell of 32 formula units, as a (001) film at +2% strain: the host changes", "ZrO2 with 4 X on cation sites and 2 anion vacancies, in a cell of 32 formula units, as a (001) film at +2% strain: the element X changes", "ZrO2 with 4 Gd on cation sites and 2 anion vacancies, in a cell of 32 formula units, as a (001) film: the strain changes"], "method": "Plane-wave PAW DFT in our DFT code, with static nuclei, in a neutral periodic cell of 32 formula units, Zr28Gd4O62. Structures were searched with the learned potential PET-MAD, which also proposed the steps, and relaxed on r²SCAN+rVV10's forces at the k-point (¼, ¼, ¼). Values in r²SCAN, PBEsol and LDA are each relaxed again in that functional, on its own lattice, and HSE06's are single points on the r²SCAN+rVV10 structures. Energies, gaps and charges are taken on four k-points that include Γ, after a search for lower electronic states, which also tries spin in the main method, and in the others if the gap is narrow. A gap is between the last filled and the first empty level there, a defect's included. The smooth cutoff is centred at 570 eV, or 510 eV in HSE06. The film is a bulk cell with no surfaces, whose plane is held at this strain from the same composition's stress-free polar phase (positive is tensile). It can stretch and shear out of that plane. The polar phase's long axis is a, its polar and spacer layers alternate along b, and its polar axis is c. Space groups are those of the pure oxides. Each phase was tested for a plateau by relaxing its atoms further, towards 0.001 eV/Å, and then its cell if they moved, and any fall of over 0.5 meV per formula unit was kept. The cations are in one fixed quasi-random arrangement. The 4f shell of Gd is held in the core. Coordinations are Hoppe's effective ones, with their weighted bond lengths. PET-MAD tried each compensating vacancy or guest anion on each site in turn, separately in each stress-free phase. With several such vacancies that reaches only a few of their arrangements, so a phase's lowest one may lie several to tens of meV per formula unit under the one that is given. The search for the tetragonal phase leans against forms in which Hf and Zr lose their eighth bond, and of two searches for a sevenfold phase, one that keeps it whole is preferred to one that half collapses. Each rival phase is clamped to the same plane, in the lowest of the orientations that fit it best. The polar phase has the film's named orientation, and is listed again in its own lowest one, which is the fair match for its rivals. Lattices are in the first one's axes. The orientations that are tried follow the pure phase's shape and symmetry, so with dopants or vacancies an untried one can lie lower. The other methods keep the main one's orientations, which needn't be their lowest, as the functionals differ in how far they favour a denser one. A phase that wasn't found may last in an orientation that fits less well. Two cells' levels are lined up by the mean electrostatic potential at their O atoms. There is no vibrational, surface or interface energy.", "known_errors": ["The checks against measurements give mean differences, for r²SCAN+rVV10 unless another method is named. Our marks were set beforehand. A value's is in brackets, and changes between compositions or stresses have to be within 50% of their size, with 80% going the right way.", "The polar phase's lattice constants, against measured ones of HfO2 with Ce, Y or Zr and of ZrO2: 0.6% off on 16 values (mark 1%). This met our marks.", "The HSE06 gap, against a film of Hf0.5Zr0.5O2: 6% too high on 1 value (mark 10%). This met our marks.", "The tetragonal phase's energy over the monoclinic's at 0 K, against the heats of that change in hot HfO2 and ZrO2: 28% too high on 2 values (mark 30%); the change is 98% off. This missed our marks.", "Whether the dopants with which one lab found a high remanent polarisation (Y, La, Sr, Ba, Nd, Sm and Er) favour polar over monoclinic HfO2, at 6.25%, more than those with a low one (Al, Ga, In, Mg, Co and Ni): 42 of 42 pairs go the right way. This met our marks. The order within either group wasn't tested.", "Which way HfO2's phases move with more Y, Sr, Ba, Mg or Ce, against experiment: 5 of 6 go the right way. This met our marks. The wrong one is Mg's.", "Other dopants weren't checked, nor the effects of vacancies or strain.", "VASP's r²SCAN+rVV10 differs by 6% on 23 energies (of 36 meV per formula unit on average).", "In undoped crystals, on 33 energies (of 47 meV per formula unit on average), the differences from the RPA are 6% for r²SCAN+rVV10, 33% for r²SCAN, 13% for PBEsol, 35% for LDA and 50% for HSE06.", "A doped cell's stress-free phases are searched twice, the second time harder. So a lower form may remain.", "Another quasi-random arrangement of the dopants changed 84 energies between phases by 24% on average, and 28 meV per formula unit at most."], "doubts": ["Some of these results are doubtful; see the notes after them."], "energy_over_the_polar_phase_meV_per_formula_unit": {"monoclinic (P2₁/c)": {"r²SCAN+rVV10": -54.3, "r²SCAN": -66.8, "PBEsol": -67.2, "LDA": -57.0, "HSE06": -80.1, "methods_agree_on_the_sign": "yes"}, "antipolar orthorhombic (Pbca)": {"r²SCAN+rVV10": -27.8, "r²SCAN": -22.2, "PBEsol": -23.5, "LDA": -28.0, "HSE06": -19.1, "methods_agree_on_the_sign": "yes"}, "tetragonal (P4₂/nmc)": {"r²SCAN+rVV10": -22.2, "r²SCAN": -30.1, "PBEsol": -29.4, "LDA": -22.8, "HSE06": -31.3, "methods_agree_on_the_sign": "yes"}, "best-oriented polar": {"r²SCAN+rVV10": -16.8, "r²SCAN": -16.5, "PBEsol": -15.7, "LDA": -15.9, "HSE06": -16.8, "methods_agree_on_the_sign": "yes"}}, "lowest_of_these": {"r²SCAN+rVV10": "monoclinic", "r²SCAN": "monoclinic", "PBEsol": "monoclinic", "LDA": "monoclinic", "HSE06": "monoclinic"}, "changes": {"from": "ZrO2 with Gd on 12.5% of the cation sites and compensating vacancies on 3.12% of the O sites, as a (001) film at 0% biaxial strain", "the monoclinic (P2₁/c) phase's energy over that of the polar phase in the film's named orientation, in meV per formula unit": {"r²SCAN+rVV10": -34.6, "r²SCAN": -36.2, "PBEsol": -34.9, "LDA": -35.2, "HSE06": -40.6, "methods_agree_on_the_sign": "yes", "note": "In the other case a lower cell wasn't counted."}, "the antipolar orthorhombic (Pbca) phase's energy over that of the polar phase in the film's named orientation, in meV per formula unit": {"r²SCAN+rVV10": -12.4, "r²SCAN": -10.8, "PBEsol": -11.7, "LDA": -11.0, "methods_agree_on_the_sign": "yes", "note": "In the other case a lower cell wasn't counted."}, "the tetragonal (P4₂/nmc) phase's energy over that of the polar phase in the film's named orientation, in meV per formula unit": {"r²SCAN": -7.0, "methods_agree_on_the_sign": "no", "note": "In the other case the tetragonal cell has lost many of its eighth bonds, and a lower cell wasn't counted."}, "the best-oriented polar phase's energy over that of the polar phase in the film's named orientation, in meV per formula unit": {"r²SCAN+rVV10": -16.8, "r²SCAN": -16.5, "PBEsol": -15.7, "LDA": -15.9, "HSE06": -16.8, "methods_agree_on_the_sign": "yes", "note": "In the other case a lower cell wasn't counted."}, "the polar phase's gap, in eV": {"r²SCAN+rVV10": -0.04, "r²SCAN": -0.02, "PBEsol": -0.02, "LDA": -0.07, "HSE06": -0.04, "methods_agree_on_the_sign": "too close to tell", "note": "In the other case a lower cell wasn't counted."}, "the polar phase's last filled and first empty levels, in eV": {"HSE06": [-0.04, -0.07]}}, "phases": {"polar orthorhombic (Pca2₁)": {"search": "PET-MAD relaxed 17 starts, of which 17 kept this phase, and r²SCAN+rVV10 refined 1.", "r²SCAN+rVV10": {"a_b_c_A": [5.399, 5.212, 5.101], "angles_deg": [89.5, 90.0, 90.0], "volume_per_cation_site_A3": 35.89, "by_element": {"Gd": {"coordination": 6.8, "bond_A": 2.347, "bader_charge_e": 2.22}, "Zr": {"bond_A": 2.148, "bader_charge_e": 2.68}, "O": {"coordination": 3.2, "bond_A": 2.162, "bader_charge_e": -1.35}}, "mean_anion_shifts_from_fluorite_A": {"tetragonal_along_a": 0.337, "polar_along_c": 0.232, "antipolar_along_c": 0.232}, "mean_stress_in_the_plane_GPa": 7.3, "rms_shift_from_the_pure_phase_A": 0.17}, "r²SCAN": {"a_b_c_A": [5.415, 5.224, 5.118], "angles_deg": [89.4, 90.0, 90.0]}, "PBEsol": {"a_b_c_A": [5.384, 5.201, 5.086], "angles_deg": [89.4, 90.0, 90.0]}, "LDA": {"a_b_c_A": [5.333, 5.166, 5.043], "angles_deg": [89.4, 89.9, 90.0]}, "gap_eV": {"r²SCAN+rVV10": 3.87, "r²SCAN": 3.95, "PBEsol": 3.47, "LDA": 3.42, "HSE06": 4.97}, "lowest_sites_found": [{"what": "anion vacancy", "bonded_sites": ["Zr", "Zr", "Zr"], "nearest_dopant_A": 3.4, "nearest_vacancy_A": 7.1}, {"what": "anion vacancy", "bonded_sites": ["Zr", "Zr", "Zr"], "nearest_dopant_A": 4.5, "nearest_vacancy_A": 7.1}]}, "monoclinic (P2₁/c)": {"search": "PET-MAD relaxed 18 starts, of which 18 kept this phase, and r²SCAN+rVV10 refined 2.", "r²SCAN+rVV10": {"a_b_c_A": [5.399, 5.212, 5.188], "angles_deg": [89.8, 99.0, 90.0], "volume_per_cation_site_A3": 36.05, "by_element": {"Gd": {"coordination": 6.6, "bond_A": 2.311, "bader_charge_e": 2.2}, "Zr": {"coordination": 6.5, "bond_A": 2.137, "bader_charge_e": 2.67}, "O": {"coordination": 3.3, "bond_A": 2.151, "bader_charge_e": -1.35}}, "mean_stress_in_the_plane_GPa": 0.7}, "r²SCAN": {"a_b_c_A": [5.415, 5.224, 5.205], "angles_deg": [89.8, 99.1, 90.0]}, "PBEsol": {"a_b_c_A": [5.384, 5.201, 5.185], "angles_deg": [89.9, 99.4, 90.0]}, "LDA": {"a_b_c_A": [5.333, 5.166, 5.145], "angles_deg": [89.8, 99.4, 90.0]}, "gap_eV": {"r²SCAN+rVV10": 4.01, "r²SCAN": 4.04, "PBEsol": 3.55, "LDA": 3.52, "HSE06": 5.1}, "last_filled_and_first_empty_levels'_shifts_from_the_polar_phase_eV": {"HSE06": [-0.03, 0.1]}, "lowest_sites_found": [{"what": "anion vacancy", "bonded_sites": ["Gd", "Zr", "Zr"], "nearest_dopant_A": 2.1, "nearest_vacancy_A": 5.5}, {"what": "anion vacancy", "bonded_sites": ["Zr", "Zr", "Zr"], "nearest_dopant_A": 3.6, "nearest_vacancy_A": 5.5}]}, "antipolar orthorhombic (Pbca)": {"search": "PET-MAD relaxed 18 starts, of which 18 kept this phase, and r²SCAN+rVV10 refined 1.", "r²SCAN+rVV10": {"a_b_c_A": [5.399, 5.212, 5.018], "angles_deg": [89.8, 90.7, 90.0], "volume_per_cation_site_A3": 35.3, "by_element": {"Gd": {"coordination": 6.7, "bond_A": 2.334, "bader_charge_e": 2.21}, "Zr": {"coordination": 6.5, "bond_A": 2.153, "bader_charge_e": 2.68}, "O": {"coordination": 3.3, "bond_A": 2.165, "bader_charge_e": -1.35}}, "mean_stress_in_the_plane_GPa": 5.9}, "r²SCAN": {"a_b_c_A": [5.415, 5.224, 5.033], "angles_deg": [89.8, 90.7, 90.0]}, "PBEsol": {"a_b_c_A": [5.384, 5.201, 5.006], "angles_deg": [89.8, 90.7, 90.0]}, "LDA": {"a_b_c_A": [5.333, 5.166, 4.971], "angles_deg": [89.8, 90.7, 90.0]}, "gap_eV": {"r²SCAN+rVV10": 4.11, "r²SCAN": 4.15, "PBEsol": 3.63, "LDA": 3.62, "HSE06": 5.21}, "last_filled_and_first_empty_levels'_shifts_from_the_polar_phase_eV": {"HSE06": [-0.07, 0.18]}, "lowest_sites_found": [{"what": "anion vacancy", "bonded_sites": ["Gd", "Zr", "Zr"], "nearest_dopant_A": 2.0, "nearest_vacancy_A": 5.2}, {"what": "anion vacancy", "bonded_sites": ["Zr", "Zr", "Zr"], "nearest_dopant_A": 3.5, "nearest_vacancy_A": 5.2}]}, "tetragonal (P4₂/nmc)": {"search": "PET-MAD relaxed 19 starts, of which 19 kept this phase, and r²SCAN+rVV10 refined 3.", "r²SCAN+rVV10": {"a_b_c_A": [5.399, 5.212, 5.121], "angles_deg": [89.7, 95.4, 90.0], "volume_per_cation_site_A3": 35.86, "by_element": {"Gd": {"coordination": 7.2, "bond_A": 2.368, "bader_charge_e": 2.22}, "Zr": {"coordination": 6.1, "bond_A": 2.135, "bader_charge_e": 2.68}, "O": {"coordination": 3.2, "bond_A": 2.154, "bader_charge_e": -1.35}}, "mean_stress_in_the_plane_GPa": 4.9, "rms_shift_from_the_pure_phase_A": 0.29, "share_of_Hf_and_Zr_with_eight_bonds_of_those_that_vacancies_allow": 0.14}, "r²SCAN": {"a_b_c_A": [5.415, 5.224, 5.195], "angles_deg": [89.7, 97.7, 90.0]}, "PBEsol": {"a_b_c_A": [5.384, 5.201, 5.174], "angles_deg": [89.7, 98.1, 90.0]}, "LDA": {"a_b_c_A": [5.333, 5.166, 5.055], "angles_deg": [89.8, 95.1, 90.0]}, "gap_eV": {"r²SCAN+rVV10": 4.29, "r²SCAN": 4.36, "PBEsol": 3.87, "LDA": 3.82, "HSE06": 5.4}, "last_filled_and_first_empty_levels'_shifts_from_the_polar_phase_eV": {"HSE06": [-0.03, 0.39]}, "lowest_sites_found": [{"what": "anion vacancy", "bonded_sites": ["Zr", "Zr", "Zr", "Zr"], "nearest_vacancy_A": 6.8}, {"what": "anion vacancy", "bonded_sites": ["Zr", "Zr", "Zr", "Zr"], "nearest_dopant_A": 4.1, "nearest_vacancy_A": 6.8}]}, "best-oriented polar": {"search": "PET-MAD relaxed 18 starts, of which 18 kept this phase, and r²SCAN+rVV10 refined 2.", "r²SCAN+rVV10": {"a_b_c_A": [5.399, 5.212, 5.054], "angles_deg": [89.4, 90.0, 90.0], "volume_per_cation_site_A3": 35.56, "by_element": {"Gd": {"coordination": 6.9, "bond_A": 2.345, "bader_charge_e": 2.22}, "Zr": {"bond_A": 2.143, "bader_charge_e": 2.68}, "O": {"coordination": 3.3, "bond_A": 2.157, "bader_charge_e": -1.35}}, "mean_stress_in_the_plane_GPa": 4.7}, "r²SCAN": {"a_b_c_A": [5.415, 5.224, 5.069], "angles_deg": [89.4, 90.0, 90.0]}, "PBEsol": {"a_b_c_A": [5.384, 5.201, 5.041], "angles_deg": [89.4, 90.0, 90.0]}, "LDA": {"a_b_c_A": [5.333, 5.166, 5.002], "angles_deg": [89.4, 90.0, 90.0]}, "gap_eV": {"r²SCAN+rVV10": 3.93, "r²SCAN": 4.0, "PBEsol": 3.52, "LDA": 3.48, "HSE06": 5.03}, "last_filled_and_first_empty_levels'_shifts_from_the_polar_phase_eV": {"HSE06": [-0.02, 0.04]}}, "non-polar orthorhombic (Pbcn)": {"not_found": "It wasn't found without stress, so it wasn't tried as a film."}}, "r²SCAN+rVV10_structure_of_the_polar_phase": {"cell_A": [[10.798, 0.0, 0.0], [0.0, 10.424, 0.0], [0.006, 0.097, 10.202]], "fractional_positions": {"Gd": "0.0063 0.0033 0.0070; 0.2376 0.5084 0.2566; 0.5051 0.5100 0.5039; 0.4893 0.7468 0.7527", "Zr": "0.0190 0.0038 0.5011; 0.0049 0.2342 0.2563; 0.9880 0.2409 0.7533; 0.0130 0.5035 0.9978; 0.0109 0.5027 0.5055; 0.9844 0.7406 0.2510; 0.9834 0.7374 0.7504; 0.2391 0.0018 0.2510; 0.2348 0.0064 0.7525; 0.2643 0.2380 0.9979; 0.2702 0.2401 0.5022; 0.2343 0.5064 0.7537; 0.2610 0.7382 0.0001; 0.2447 0.7412 0.5178; 0.5127 0.0046 0.9985; 0.5314 0.0377 0.5049; 0.4816 0.2422 0.2404; 0.4849 0.2494 0.7542; 0.5184 0.5032 0.9966; 0.4863 0.7407 0.2297; 0.7349 0.0110 0.2486; 0.7353 0.0041 0.7435; 0.7558 0.2314 0.9816; 0.7751 0.2484 0.4919; 0.7240 0.5316 0.2609; 0.7374 0.5057 0.7458; 0.7667 0.7376 0.9912; 0.7650 0.7488 0.5013", "O": "0.1440 0.1401 0.1310; 0.1238 0.1387 0.3800; 0.1439 0.1341 0.6255; 0.1156 0.1447 0.8728; 0.0529 0.4010 0.1714; 0.1744 0.4002 0.4423; 0.0668 0.4033 0.6810; 0.1784 0.4034 0.9306; 0.1258 0.6486 0.1237; 0.1008 0.6400 0.3845; 0.1269 0.6341 0.6311; 0.1114 0.6355 0.8749; 0.0724 0.9050 0.1951; 0.1897 0.9065 0.4265; 0.0730 0.8954 0.6679; 0.1816 0.8956 0.9160; 0.3893 0.1033 0.1220; 0.3774 0.0924 0.3752; 0.3979 0.1239 0.6235; 0.3620 0.1060 0.8729; 0.3257 0.3337 0.1653; 0.4198 0.3379 0.4066; 0.3207 0.3463 0.6742; 0.4315 0.3407 0.9261; 0.3943 0.6051 0.1251; 0.3677 0.6672 0.3814; 0.3633 0.6103 0.6312; 0.3582 0.6027 0.8839; 0.3205 0.8416 0.1784; 0.3247 0.8628 0.6543; 0.4268 0.8430 0.9424; 0.6375 0.1370 0.1173; 0.6255 0.1537 0.3685; 0.6466 0.1509 0.6191; 0.6108 0.1357 0.8685; 0.5877 0.4018 0.1701; 0.6885 0.4077 0.4164; 0.5730 0.4063 0.6875; 0.6821 0.3984 0.9237; 0.6314 0.6479 0.1213; 0.6159 0.6548 0.3659; 0.6467 0.6412 0.6224; 0.6220 0.6280 0.8790; 0.5694 0.9100 0.1759; 0.6701 0.9098 0.4177; 0.5775 0.9214 0.6593; 0.6753 0.8976 0.9126; 0.8766 0.1538 0.1304; 0.8718 0.1049 0.3742; 0.8965 0.1115 0.6229; 0.8548 0.1087 0.8684; 0.9294 0.3479 0.4069; 0.8247 0.3477 0.6638; 0.9246 0.3412 0.9257; 0.8758 0.6025 0.1279; 0.8577 0.6171 0.3779; 0.8870 0.6107 0.6249; 0.8641 0.5998 0.8741; 0.8247 0.8576 0.1621; 0.9294 0.8464 0.4245; 0.8216 0.8468 0.6698; 0.9236 0.8289 0.9165"}}, "notes_on_the_results": {"doubts": ["Of two searches for the stress-free polar phase, before any neutral vacancy was added, the less distorted cell was kept, which lay 16% of the way to another phase or variant. The other, at 45%, was 22 meV per formula unit lower in r²SCAN+rVV10.", "The cell that is listed as tetragonal is so only on average. It has distorted with the cell's own period, and only 14% of the Hf and Zr that could have eight bonds keep them. An undistorted tetragonal phase would lie higher."]}, "run_times": ["one phase's search with PET-MAD, and its r²SCAN+rVV10 relaxations in our DFT code, 10 runs (94 atoms): 1,242 to 8,361 s each on 4 vCPUs (AMD EPYC).", "tighter r²SCAN+rVV10 relaxations of the phases in our DFT code, 6 runs (94 atoms): 55 to 78 s each on 8 vCPUs (AMD EPYC 9755, Intel Xeon).", "one phase's r²SCAN+rVV10 relaxations in our DFT code as a clamped film, with starts and steps from PET-MAD, 5 runs (94 atoms): 222 to 493 s each on 8 vCPUs (AMD EPYC, AMD EPYC 9755, Intel Xeon).", "r²SCAN+rVV10 single points in our DFT code, with a search for lower electronic states and Bader charges (94 atoms): 1,451 s on 8 vCPUs (AMD EPYC 9755).", "the phases, bands and saddle relaxed again in r²SCAN, in our DFT code, with steps from PET-MAD (94 atoms): 1,285 s on 8 vCPUs (AMD EPYC 9755).", "tighter r²SCAN relaxations of the phases in our DFT code (94 atoms): 284 s on 8 vCPUs (AMD EPYC 9755).", "r²SCAN single points in our DFT code, with a search for lower electronic states (94 atoms): 578 s on 8 vCPUs (AMD EPYC 9755).", "the phases, bands and saddle relaxed again in PBEsol, in our DFT code, with steps from PET-MAD (94 atoms): 948 s on 8 vCPUs (AMD EPYC 9755).", "tighter PBEsol relaxations of the phases in our DFT code (94 atoms): 186 s on 8 vCPUs (AMD EPYC 9755).", "PBEsol single points in our DFT code, with a search for lower electronic states (94 atoms): 444 s on 8 vCPUs (AMD EPYC 9755).", "the phases, bands and saddle relaxed again in LDA, in our DFT code, with steps from PET-MAD (94 atoms): 755 s on 8 vCPUs (AMD EPYC 9755).", "tighter LDA relaxations of the phases in our DFT code (94 atoms): 144 s on 8 vCPUs (AMD EPYC 9755).", "LDA single points in our DFT code, with a search for lower electronic states (94 atoms): 377 s on 8 vCPUs (AMD EPYC 9755).", "HSE06 single points in our DFT code, with a search for lower electronic states, 3 runs (94 atoms): 13 to 58 s each on one H100."]}